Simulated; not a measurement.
{"series": "Capture at the (+3/+2) level of W_In in bixbyite In₂O₃, alone and with a neighbouring defect", "what_changes": "the neighbour", "about": "These values are gathered from the members' own records, and the series may have further members that aren't given here. A pair of members is compared in the methods that have both. The methods disagree on it if two put it in opposite orders, each by more than any stated margin, and it's otherwise too close to tell if one is within that margin. Signs are counted likewise. A percentage is null where the mean size is within the margin. Agreement between methods doesn't show that they're right.", "quantities": [{"quantity": "the level above the valence band, in eV", "methods_and_checks": ["DFT, in supercells of 120 to 224 sites, with the screened hybrid HSE06, r²SCAN with 1/ε∞ of exact exchange (DD-r²SCAN), the middle-range hybrid HISS and plain r²SCAN. Each has its own band edges and its own curves, along the line between the two charges' minima. A small v is a vacancy. HSE06's levels passed their lab check, missing 55 measured ones, mostly in Si, Ge and GaN, by 0.13 eV on average (10% of the gap), while HISS's and r²SCAN's failed it. HSE06's differences within a host missed by 0.14 eV, nearly their own mean size, its only three in oxides were about 0.4 eV too shallow, and no gate oxide or silicon nitride was checked."], "members": [{"member": "W_In–v_In", "note": "It lies on site 2 of In's 2 kinds (6 O at a mean 2.19 Å in the crystal) and site 2 of In's 2 kinds (6 O at a mean 2.19 Å in the crystal). +2 is never the stable charge. Its own record has further notes.", "HSE06": 1.42, "DD-r²SCAN": 1.88, "HISS": 1.91, "r²SCAN": 0.58}, {"member": "N_O–W_In", "note": "It lies on site 2 of In's 2 kinds (6 O at a mean 2.19 Å in the crystal). +3 is never the stable charge. Its own record has further notes. It's outside the gap in r²SCAN.", "HSE06": 0.26, "DD-r²SCAN": 0.78, "HISS": 0.77, "r²SCAN": -0.38}, {"member": "W_In–O_i", "note": "It lies on site 2 of In's 2 kinds (6 O at a mean 2.19 Å in the crystal). +2 is never the stable charge. Its own record has further notes.", "HSE06": 1.34, "DD-r²SCAN": 1.66, "HISS": 1.91, "r²SCAN": 0.3}], "agreement": {"margin": 0.03, "all methods": {"on_each_member's_sign": {"agree": 2, "disagree": 1}, "on_each_pair's_order": {"agree": 2, "disagree": 0, "too_close_to_tell": 1}}, "DD-r²SCAN against HSE06": {"on_each_member's_sign": {"agree": 3, "disagree": 0}, "on_each_pair's_order": {"agree": 3, "disagree": 0}, "mean_difference": 0.433, "mean_absolute_difference_as_percent_of_the_mean_size": 43.0, "mean_absolute_difference_in_changes_between_members_as_percent_of_their_mean_size": 17.2}, "HISS against HSE06": {"on_each_member's_sign": {"agree": 3, "disagree": 0}, "on_each_pair's_order": {"agree": 2, "disagree": 0, "too_close_to_tell": 1}, "mean_difference": 0.523, "mean_absolute_difference_as_percent_of_the_mean_size": 52.0, "mean_absolute_difference_in_changes_between_members_as_percent_of_their_mean_size": 6.9}, "r²SCAN against HSE06": {"on_each_member's_sign": {"agree": 2, "disagree": 1}, "on_each_pair's_order": {"agree": 3, "disagree": 0}, "mean_difference": -0.84, "mean_absolute_difference_as_percent_of_the_mean_size": 83.4, "mean_absolute_difference_in_changes_between_members_as_percent_of_their_mean_size": 34.5}}}, {"quantity": "the mean of the two charges' relaxation energies, in eV", "methods_and_checks": ["DFT, in supercells of 120 to 224 sites, with the screened hybrid HSE06, r²SCAN with 1/ε∞ of exact exchange (DD-r²SCAN), the middle-range hybrid HISS and plain r²SCAN. Each has its own band edges and its own curves, along the line between the two charges' minima. A small v is a vacancy. These missed their lab check: 20 in HSE06, mostly in GaN, were too large by 0.17 eV on average (53% of their mean), as an offset and not a factor, though changes within a host were good to 28%."], "members": [{"member": "W_In–v_In", "note": "It lies on site 2 of In's 2 kinds (6 O at a mean 2.19 Å in the crystal) and site 2 of In's 2 kinds (6 O at a mean 2.19 Å in the crystal). +2 is never the stable charge. Its own record has further notes. r²SCAN's rests on an extended curve.", "HSE06": 1.44, "DD-r²SCAN": 1.52, "HISS": 1.6, "r²SCAN": 1.14}, {"member": "N_O–W_In", "note": "It lies on site 2 of In's 2 kinds (6 O at a mean 2.19 Å in the crystal). +3 is never the stable charge. Its own record has further notes. HSE06's and r²SCAN's rest on an extended curve.", "HSE06": 1.31, "DD-r²SCAN": 1.42, "HISS": 1.54, "r²SCAN": 1.08}, {"member": "W_In–O_i", "note": "It lies on site 2 of In's 2 kinds (6 O at a mean 2.19 Å in the crystal). +2 is never the stable charge. Its own record has further notes. HSE06's, DD-r²SCAN's and r²SCAN's rest on an extended curve. In r²SCAN the relaxation energy of W_In–O_i(+3) is from a calculated point that the curves leave out, where the carrier has partly spread.", "HISS": 2.37}]}, {"quantity": "the classical barrier to capturing an electron, in eV, where the level is in the gap and the curves give one under 2.5", "methods_and_checks": ["DFT, in supercells of 120 to 224 sites, with the screened hybrid HSE06, r²SCAN with 1/ε∞ of exact exchange (DD-r²SCAN), the middle-range hybrid HISS and plain r²SCAN. Each has its own band edges and its own curves, along the line between the two charges' minima. A small v is a vacancy. These missed their lab check: half of 16 in HSE06 were 0.12 to 2.3 eV where the measured activation energy is under 0.09, so a high one doesn't show that the real capture is slow."], "members": [{"member": "W_In–v_In", "note": "It lies on site 2 of In's 2 kinds (6 O at a mean 2.19 Å in the crystal) and site 2 of In's 2 kinds (6 O at a mean 2.19 Å in the crystal). +2 is never the stable charge. Its own record has further notes. DD-r²SCAN's rests on an extended curve.", "HSE06": 0.01, "DD-r²SCAN": 0.0, "HISS": 0.0, "r²SCAN": 0.0}, {"member": "N_O–W_In", "note": "It lies on site 2 of In's 2 kinds (6 O at a mean 2.19 Å in the crystal). +3 is never the stable charge. Its own record has further notes."}, {"member": "W_In–O_i", "note": "It lies on site 2 of In's 2 kinds (6 O at a mean 2.19 Å in the crystal). +2 is never the stable charge. Its own record has further notes. HSE06's is 0.1 to 0.4, by where the extension begins."}]}, {"quantity": "the classical barrier to capturing a hole, in eV, where the level is in the gap and the curves give one under 2.5", "methods_and_checks": ["DFT, in supercells of 120 to 224 sites, with the screened hybrid HSE06, r²SCAN with 1/ε∞ of exact exchange (DD-r²SCAN), the middle-range hybrid HISS and plain r²SCAN. Each has its own band edges and its own curves, along the line between the two charges' minima. A small v is a vacancy. These missed their lab check: half of 16 in HSE06 were 0.12 to 2.3 eV where the measured activation energy is under 0.09, so a high one doesn't show that the real capture is slow."], "members": [{"member": "W_In–v_In", "note": "It lies on site 2 of In's 2 kinds (6 O at a mean 2.19 Å in the crystal) and site 2 of In's 2 kinds (6 O at a mean 2.19 Å in the crystal). +2 is never the stable charge. Its own record has further notes. DD-r²SCAN's and r²SCAN's rest on an extended curve.", "HSE06": 0.0, "DD-r²SCAN": 0.03, "HISS": 0.02, "r²SCAN": 0.07}, {"member": "N_O–W_In", "note": "It lies on site 2 of In's 2 kinds (6 O at a mean 2.19 Å in the crystal). +3 is never the stable charge. Its own record has further notes.", "DD-r²SCAN": 0.07, "HISS": 0.09}, {"member": "W_In–O_i", "note": "It lies on site 2 of In's 2 kinds (6 O at a mean 2.19 Å in the crystal). +2 is never the stable charge. Its own record has further notes.", "HSE06": 0.29, "DD-r²SCAN": 0.19, "r²SCAN": 0.58}]}]}